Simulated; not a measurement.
{"formula": "CdMn2Cl6", "space_group": "P-31m", "property": "relaxed structure and formation energy", "method": {"name": "r²SCAN+U+rVV10 (U = 1.7 eV on Mn)", "program": "dft", "known_error": "On oxides and halides with a U in our tests, it missed measured formation enthalpies by 0.03 eV per atom and volumes by 2% on average. Its competing phases and elements may have used any of our builds. Put on one zero, their energies agreed within 0.13 meV per atom in nine of ten, but about one magnetic run in fifty ended in another state."}, "notes": ["A learned potential took the relaxation's first steps, and DFT finished it. No distortion of lower symmetry was looked for, except any that an order of spins or orbitals brings, so the crystal may be unstable against one.", "The hull is built from a list of measured and predicted phases of these elements, in the same method. Most of those were relaxed by a learned potential and then loosely by DFT, which in a few left the potential's cell as it was.", "The energies of the metals with a U, and of O₂, F₂ and Cl₂, each have a shift that is fitted to measured formation enthalpies.", "The formation energy is relative to hcp Cd, Mn's fitted energy and Cl₂'s fitted energy.", "Its gap is called direct or indirect in the zone of the magnetic cell, which is twice as large as the crystal's primitive cell and folds its bands.", "In our tests on five chlorides and bromides, the gap in r²SCAN with a U was up to 1.5 eV too narrow.", "r²SCAN+U+rVV10 can choose the wrong magnetic order, or give one to a crystal that really has none."], "caution": "Some of these results are doubtful; see the notes after them.", "values": {"formation_energy_eV_per_atom": -1.538, "energy_above_hull_meV_per_atom": 4, "band_gap_eV": 3.96, "gap_is_direct": true, "least_direct_gap_eV": 3.96, "density_g_per_cm3": 3.42, "volume_Å3_per_atom": 23.47, "magnetic_order": "antiferromagnetic", "kind_of_order_is_decided_in_this_method": false, "net_moment_μB_per_formula_unit": 0.0, "dimensions_of_bonding": 2, "is_polar": false, "nearest_neighbours_Å": {"Mn–Cl": 2.55, "Cd–Cl": 2.63}, "neighbours": {"Cd": "6 Cl at 2.63 Å [CdCl₆ octahedron, angles 86 to 94°]", "Mn": "6 Cl at 2.55 Å [MnCl₆ octahedron, angles 86 to 92°]", "Cl": "2 Mn at 2.55 Å and 1 Cd at 2.63 Å"}, "shortest_distances_of_other_pairs_Å": {"Cd–Mn": 3.74, "Mn–Mn": 3.74}, "lowest_mixture_of_other_formulas": [{"formula": "MnCl2", "space_group": "R-3m", "share_of_atoms": 0.667, "formation_energy_eV_per_atom": -1.635, "structure_is_from": "the Materials Project"}, {"formula": "CdCl2", "space_group": "R-3m", "share_of_atoms": 0.333, "formation_energy_eV_per_atom": -1.354, "structure_is_from": "the Materials Project"}], "energy_above_that_mixture_meV_per_atom": 4}, "structure": {"cell": {"a": 6.473, "c": 5.822}, "sites": [["Cd", "1a", 0, 0, 0], ["Mn", "2c", "1/3", "2/3", 0], ["Cl", "6k", 0.3431, 0, 0.2418]], "relaxed_in": "r²SCAN+U+rVV10 (U = 1.7 eV on Mn)", "before_relaxation": {"source": "a calculated one, made by putting other elements into a structure from the Materials Project or the Crystallography Open Database and relaxing it with the learned potential PET-OMat", "space_group": "P-31m", "cell": {"a": 6.568, "c": 6.198}, "sites": [["Cd", "1a", 0, 0, 0], ["Mn", "2c", "1/3", "2/3", 0], ["Cl", "6k", 0.3465, 0, 0.2244]]}}, "notes_on_the_results": {"notes": ["Through its 6 Cl, Cd shares edges with 6 Mn. Through its 6 Cl, Mn shares edges with 3 Cd and 3 Mn.", "The strongest bonds, judged by their lengths, form layers, and the shortest contact between those is Cl–Cl at 3.63 Å.", "Another structure of this formula, one from Alexandria in space group C2/m, is level with the crystal, and has nearly the same volume.", "The magnetic order is undecided, since the lowest states are too close to rank with confidence.", "The gap depends on the order: in r²SCAN+U+rVV10 and on the same k-points, another state, with a net moment of 10.0 μB per formula unit, has a gap that is 0.12 eV narrower.", "Occupations of the d shells' natural orbitals, out of 1 for each spin, with U = 1.7 eV on Mn: Mn, majority 1.00 × 5 and minority 0.10 × 2, 0.02 × 3."]}, "run_times": {"relaxation_and_ground_state": ["r²SCAN+U+rVV10 single point, 10 runs (spin-polarised): from 6 s (9 atoms, 4×4×4 k-mesh, light settings) to 39 s (18 atoms, 32 k-points, light settings) on 4 vCPUs, summing to 2.8 min.", "r²SCAN+U+rVV10 relaxation, 4 runs (9 atoms, spin-polarised): from 13 s (4×4×4 k-mesh, 2 steps) to 30 s (288 k-points, 2 steps) on 4 vCPUs, summing to 78 s.", "r²SCAN+U+rVV10 relaxation (18 atoms, 144 k-points, spin-polarised, 2 steps): 10 s on 16 vCPUs (AMD EPYC).", "r²SCAN+U+rVV10 single point with band energies, 3 runs (18 atoms, 144 k-points, spin-polarised): from 27 s (bands at 12 k-points) to 45 s (bands at 15 k-points) on 4 vCPUs, summing to 1.8 min.", "Together these used 26 vCPU-minutes."]}}